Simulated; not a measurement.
{"series": "Core levels after a step on Ge(100)-(2×1), with one OH and one H on each dimer, and every OH on the same side of the row: a precursor of Si binds at O–H and loses NMe₂ as HNMe₂", "what_changes": "the rest of the precursor", "about": "These values are gathered from the members' own records, and the series may have further members that aren't given here. A pair of members is compared in the methods that have both. The methods disagree on it if two put it in opposite orders, each by more than any stated margin, and it's otherwise too close to tell if one is within that margin. Signs are counted likewise. A percentage is null where the mean size is within the margin. Agreement between methods doesn't show that they're right.", "quantities": [{"quantity": "Si 2p3/2 binding energy from the clean face's vacuum level, in eV", "methods_and_checks": ["Plane-wave PAW DFT in VASP 6.6.1, as the difference of total energies with and without a core hole, corrected on a surface for the hole's periodic images. Each functional takes the same structure, which r²SCAN+rVV10 in our DFT code relaxed, mostly from a learned potential's proposal. Each element's binding energies are tied to one measured line, so the functionals' agreement on their size shows little, and it's their changes between members that test them. The runs have a frozen core, and on our test molecules r²SCAN's 2p shifts of Al, Si, P and S were on average 6 to 7% larger than all-electron PySCF's, by up to 0.6 eV, and some metals' were off by as large a share or more. A small shift whose initial- and final-state parts nearly cancel can be off by a larger one. A member with unlike atoms of an element gives the sort that its note names. Unless the quantity names an element, that atom can be of another element from one member to the next, as the one that binds comes first. Outside metals each face has its own zero, its vacuum level, so a change of binding energy between faces includes that of their potentials, and spectra wouldn't show it as it stands. Members can differ in their site and coverage, and their own records have the known errors."], "members": [{"member": "SiH(NMe₂)₃", "note": "2p3/2 of Si in C4H13N2Si, bonded to H and 2 N, and to O of the surface; its sort is unchecked against measurements", "r²SCAN": 105.74, "HSE06": 105.78, "PBEsol": 105.61}, {"member": "SiMe₃(NMe₂)", "note": "2p3/2 of Si in C3H9Si, bonded to 3 C, and to O of the surface; its sort is unchecked against measurements", "r²SCAN": 105.14, "HSE06": 105.17, "PBEsol": 105.09}], "agreement": {"margin": 0.1, "all methods": {"on_each_member's_sign": {"agree": 2, "disagree": 0}, "on_each_pair's_order": {"agree": 1, "disagree": 0}}, "HSE06 against r²SCAN": {"on_each_member's_sign": {"agree": 2, "disagree": 0}, "on_each_pair's_order": {"agree": 1, "disagree": 0}, "mean_difference": 0.035, "mean_absolute_difference_as_percent_of_the_mean_size": 0.0, "mean_absolute_difference_in_changes_between_members_as_percent_of_their_mean_size": 1.7}, "PBEsol against r²SCAN": {"on_each_member's_sign": {"agree": 2, "disagree": 0}, "on_each_pair's_order": {"agree": 1, "disagree": 0}, "mean_difference": -0.09, "mean_absolute_difference_as_percent_of_the_mean_size": 0.1, "mean_absolute_difference_in_changes_between_members_as_percent_of_their_mean_size": 13.3}}}, {"quantity": "C 1s binding energy from the clean face's vacuum level, in eV", "methods_and_checks": ["Plane-wave PAW DFT in VASP 6.6.1, as the difference of total energies with and without a core hole, corrected on a surface for the hole's periodic images. Each functional takes the same structure, which r²SCAN+rVV10 in our DFT code relaxed, mostly from a learned potential's proposal. Each element's binding energies are tied to one measured line, so the functionals' agreement on their size shows little, and it's their changes between members that test them. The runs have a frozen core, and on our test molecules r²SCAN's 2p shifts of Al, Si, P and S were on average 6 to 7% larger than all-electron PySCF's, by up to 0.6 eV, and some metals' were off by as large a share or more. A small shift whose initial- and final-state parts nearly cancel can be off by a larger one. A member with unlike atoms of an element gives the sort that its note names. Unless the quantity names an element, that atom can be of another element from one member to the next, as the one that binds comes first. Outside metals each face has its own zero, its vacuum level, so a change of binding energy between faces includes that of their potentials, and spectra wouldn't show it as it stands. Members can differ in their site and coverage, and their own records have the known errors."], "members": [{"member": "SiH(NMe₂)₃", "note": "1s of C in C4H13N2Si, bonded to 3 H and N; its sort is unchecked against measurements", "r²SCAN": 290.59, "HSE06": 290.59, "PBEsol": 290.54}, {"member": "SiMe₃(NMe₂)", "note": "1s of C in C3H9Si, bonded to 3 H and Si; its sort is unchecked against measurements", "r²SCAN": 288.53, "HSE06": 288.55, "PBEsol": 288.53}], "agreement": {"margin": 0.1, "all methods": {"on_each_member's_sign": {"agree": 2, "disagree": 0}, "on_each_pair's_order": {"agree": 1, "disagree": 0}}, "HSE06 against r²SCAN": {"on_each_member's_sign": {"agree": 2, "disagree": 0}, "on_each_pair's_order": {"agree": 1, "disagree": 0}, "mean_difference": 0.01, "mean_absolute_difference_as_percent_of_the_mean_size": 0.0, "mean_absolute_difference_in_changes_between_members_as_percent_of_their_mean_size": 1.0}, "PBEsol against r²SCAN": {"on_each_member's_sign": {"agree": 2, "disagree": 0}, "on_each_pair's_order": {"agree": 1, "disagree": 0}, "mean_difference": -0.025, "mean_absolute_difference_as_percent_of_the_mean_size": 0.0, "mean_absolute_difference_in_changes_between_members_as_percent_of_their_mean_size": 2.4}}}]}